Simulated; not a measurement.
{"step": "CH3NH2* → CH3* + NH2*", "face": "Mo(111)", "about": "Part of a network of reactions for the thermal atomic layer deposition of Mo on itself. The slab was cut from the crystal at rev-vdW-DF2's lattice (a = 3.149 Å), and is 9.7 Å thick, with its lowest 50% of atoms held. In rev-vdW-DF2 its surface energy is 8% above that of the lowest face that was tried, (110). In rev-vdW-DF2's tests of this slab with Cl, CO and an adatom, a finer k-mesh than the energies' moved an energy of adsorption by up to 0.03 eV (1.5%), a wider cell (where the site was the same) by 0.010 eV (0.6%), and more held layers by 0.06 eV (3.7%), where the percentages are of those energies' mean size.", "method": "Plane-wave PAW DFT in our DFT code. rev-vdW-DF2 made the structures and vibrations, from starts that learned potentials proposed, and r²SCAN+rVV10, optB88-vdW and RPBE are single points on those structures. optB88-vdW is close kin to rev-vdW-DF2, so their agreement shows little, and RPBE has no dispersion, so it binds large fragments too weakly. A star marks what is adsorbed. Each fragment is alone in its cell on a clean face, where a film that grows is crowded and rough. Energies are electronic, with no zero-point energy unless they say so. The slab is Mo84, with its lowest 42 atoms held, in a cell of 1.20 nm² by 27.5 Å, with a dipole correction. Its k-mesh is 2×2 shifted for structures and 3×3 shifted for energies, which are extrapolated from a Gaussian smearing of 0.2 eV. Each energy had a search for lower electronic states. rev-vdW-DF2's also tested for a magnet, and the other methods have spin only where it found one. Wavenumbers are with the slab held still, so by the reduced mass the stretch of a bond to one of its atoms is too low, by up to about half where that atom is much the lighter. Reactants and products are each at their lowest found, and apart, from runs that aren't among those timed here. Free molecules and solids were relaxed in rev-vdW-DF2 too, in cells and meshes of their own, and each method has one cutoff for them and the slab. Atoms count as bonded within 1.22 times the sum of their covalent radii plus 0.1 Å, and hollows of different stacking aren't told apart.", "search": "The learned potential PET-MAD began 18 scans and 40 guesses with the bonds half made, and refined the lowest, which it also tried at 24 other places. Another learned potential climbed from 32 copies of the lowest tops. DFT tried 2 of the lowest paths, and a lower one may exist. Moves between sites and conformers are taken to be faster than the step. One calculator jumped between all these structures, which is the likely cause of any warning on its trajectory's energy.", "known_errors": ["Against 15 barriers of small molecules on Ru, Rh, Ir and NiAl, derived from measurements (three are those of functionals that match molecular beams, one of them RPBE), the mean absolute error was 0.41 eV (46% of the mean size) in rev-vdW-DF2, 0.50 (55%) in r²SCAN+rVV10, 0.35 (39%) in optB88-vdW and 0.16 (18%) in RPBE. On average rev-vdW-DF2 put the 7 from the gas 0.56 eV (77%) too low, the 5 splittings on the surface 0.29 eV (31%) too low and the 3 recombinations 0.28 eV (22%) too high. In rev-vdW-DF2, 29 differences between them of over 0.2 eV (0.87 on average) were 58% off, and 86% had the right sign. So rev-vdW-DF2 missed our pass mark (0.2 eV and 25%, with differences under 50% off and 85% right in sign). RPBE met it. Trends between faces are barely tested. No measured case had a halogen, a precursor or a large ligand, or was on Mo or a silicide.", "A random 162 steps were searched again on PET-MAD alone, about three times as hard and from another seed. In rev-vdW-DF2 its top was over 0.1 eV lower (about 14% of a typical barrier) in 24, and that much higher in 11. Only 10 of the lower ones were converged saddles that lead to the products, and those were at most 0.5 eV lower.", "As a test of the program alone, VASP made r²SCAN+rVV10 single points on the same structures for 1099 steps of smaller fragments without spin. Its barriers differed from our DFT code's by a mean 0.004 eV (0.6% of their mean size), and by at most 0.03."], "outcome": "The top is a saddle that was converged on DFT's forces, with a negative curvature along its mode. DFT relaxations from its two sides gave the structures before and after it. Those could stop at 0.05 eV/Å, so either may be a shelf and no true minimum.", "top_above_the_reactants_eV": {"rev-vdW-DF2": 1.53, "r²SCAN+rVV10": 1.57, "optB88-vdW": 1.55, "RPBE": 1.76, "range": "0.23 eV, 14% of their mean size (0.04 eV without RPBE)"}, "top_above_the_free_molecule_eV": {"rev-vdW-DF2": 0.27, "r²SCAN+rVV10": 0.19, "optB88-vdW": 0.27, "RPBE": 1.04, "range": "0.85 eV, 192% of their mean size (0.08 eV without RPBE)", "signs": "agree"}, "reaction_energy_eV": {"rev-vdW-DF2": -0.98, "r²SCAN+rVV10": -1.18, "optB88-vdW": -0.97, "RPBE": -0.71, "range": "0.47 eV, 49% of their mean size (0.21 eV without RPBE)", "signs": "agree"}, "rates": {"about": "By transition-state theory, at kT/h over the highest in free energy of the top and the two sides, with no tunnelling, diffusion or count of equivalent paths. Where two fragments meet, a constant is per site, and is to be multiplied by both coverages. The adsorbate's atoms vibrate harmonically on a rigid slab, with imaginary modes and those under 50 cm⁻¹ raised to that, which understates the entropy of what is loosely bound.", "°C": [200, 300, 400], "forward": {"rev-vdW-DF2_zero_point_change_to_the_top_eV": -0.16, "rev-vdW-DF2_prefactor_over_the_top_at_300_°C_per_s": "3.3e+12", "log10_rate_constant_per_s": {"rev-vdW-DF2": [-2.2, 0.5, 2.3], "r²SCAN+rVV10": [-2.6, 0.1, 2.0], "optB88-vdW": [-2.4, 0.3, 2.2], "RPBE": [-4.6, -1.6, 0.6], "range": [2.4, 2.1, 1.7], "range_without_RPBE": [0.4, 0.4, 0.3]}}, "backward": {"rev-vdW-DF2_zero_point_change_to_the_top_eV": 0.03, "rev-vdW-DF2_prefactor_over_the_top_at_300_°C_per_s": "2.3e+13", "log10_rate_constant_per_s": {"rev-vdW-DF2": [-13.7, -8.9, -5.6], "r²SCAN+rVV10": [-16.2, -11.0, -7.4], "optB88-vdW": [-13.8, -9.0, -5.6], "RPBE": [-13.2, -8.6, -5.3], "range": [3.0, 2.4, 2.1], "range_without_RPBE": [2.5, 2.1, 1.8]}}, "from_the_gas": {"about": "Of an ideal gas that is trapped at every collision, and then either leaves or takes this step, on 15 sites a nm².", "collisions_per_site_and_s_at_10_Pa": [14000.0, 13000.0, 12000.0], "log10_chance_per_collision": {"rev-vdW-DF2": [-5.6, -5.1, -4.7], "r²SCAN+rVV10": [-4.7, -4.4, -4.1], "optB88-vdW": [-5.6, -5.1, -4.7], "RPBE": [-13.8, -11.8, -10.4], "range": [9.1, 7.4, 6.3], "range_without_RPBE": [0.9, 0.7, 0.6]}}}, "in_rev-vdW-DF2": {"apart": {"CH3NH2*": "N to 1 Mo", "CH3*": "C to 3 Mo", "NH2*": "N to 2 Mo"}, "along_the_path": {"before": {"eV_against_the_top_on_the_structures_mesh": -1.52, "parting_C1–N5_Å": 1.48, "bonded": "N to 1 Mo"}, "top": {"eV_against_the_top_on_the_structures_mesh": 0.0, "parting_C1–N5_Å": 1.92, "bonded": "C to 1 Mo; N to 2 Mo"}, "after": {"eV_against_the_top_on_the_structures_mesh": -2.56, "parting_C1–N5_Å": 3.68, "bonded": "C to 3 Mo; N to 2 Mo"}}, "at_the_top": {"bonds_to_the_slab_Å": {"C1–Mo(s)": [2.35], "N5–Mo(s)": [2.3, 2.32]}, "own_bonds_Å": {"C1–H2": 1.09, "C1–H3": 1.1, "C1–H4": 1.12, "N5–H6": 1.03, "N5–H7": 1.03}, "bader_charge_e": -0.25, "bader_charges_e": {"C1": -0.12, "H2": 0.05, "H3": 0.06, "H4": 0.04, "N5": -1.01, "H6": 0.36, "H7": 0.37}, "work_function_eV": {"clean": 4.27, "with_it": 3.59}, "d_band_centre_of_the_bonded_atoms_when_clean_eV": -0.15, "largest_move_of_a_slab_atom_Å": 0.12, "wavenumbers_cm-1": "636i 74 86 113 155 237 364 529 678 768 918 948 1133 1336 1409 1454 2756 3008 3076 3260 3389", "structure_Å": "C1 0.00 0.00 2.45; H2 -0.57 -0.01 3.38; H3 0.95 -0.55 2.52; H4 0.11 1.06 2.12; N5 -1.26 -1.09 1.51; H6 -2.12 -0.62 1.82; H7 -1.10 -1.91 2.11; Mo(s) 0.16 0.08 0.10; Mo(s) -1.56 -1.88 -0.63"}}, "notes": ["No barrier was sought between the gas and its adsorbed state."], "run_times": ["a search for a fragment's poses with the learned potential PET-MAD (91 atoms): 159 s on 16 vCPUs (AMD EPYC).", "a search for a step's saddles with the learned potential PET-MAD (91 atoms): 928 s on 16 vCPUs (AMD EPYC).", "rev-vdW-DF2 search for a saddle and its ends in our DFT code, with the learned potential PET-MAD choosing the steps (91 atoms): 1,940 s on 16 vCPUs (Intel Xeon).", "rev-vdW-DF2 relaxation of a slab in our DFT code (84 atoms): 71 s on 16 vCPUs (Intel Xeon).", "rev-vdW-DF2 single point on a slab in our DFT code, with a search for lower electronic states, 3 runs (84 to 91 atoms): 73 to 699 s each on 16 vCPUs (AMD EPYC, Intel Xeon).", "r²SCAN+rVV10 single point on a slab in our DFT code, with a search for lower electronic states, 2 runs (84 to 91 atoms): 220 to 291 s each on 16 vCPUs (AMD EPYC, Intel Xeon).", "optB88-vdW single point on a slab in our DFT code, with a search for lower electronic states, 2 runs (84 to 91 atoms): 65 to 70 s each on 16 vCPUs (AMD EPYC).", "RPBE single point on a slab in our DFT code, with a search for lower electronic states, 2 runs (84 to 91 atoms): 80 to 94 s each on 16 vCPUs (AMD EPYC, Intel Xeon).", "searches for saddles and their ends with a learned potential, and not DFT (91 atoms): 21 s on one shared H100.", "rev-vdW-DF2 force constants of an adsorbate by finite differences in our DFT code, 2 runs (91 atoms): 516 to 565 s each on 16 vCPUs (AMD EPYC, Intel Xeon)."]}